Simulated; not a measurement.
{"formula": "Rb2FeIF6", "space_group": "I4/mmm", "property": "orbital make-up of the electronic states", "method": {"name": "r²SCAN+U (U = 2.5 eV on Fe), with Löwdin's projections of the states", "program": "our DFT code", "known_error": "In our tests on eleven compounds of Cr to Ni, VASP's U, which acts on other orbitals than our DFT code's, gave the d states 1 to 9 points more of the valence edge, in one made the lowest empty state another band's, and moved the d states' centre up by up to 0.4 eV and the anion's p down by up to 0.6 in the five where those were compared, while another choice of orbitals often changes a share by 10 to 60% of itself."}, "notes": ["Our DFT code projects the states on free atoms' orbitals, made orthogonal by Löwdin's method, and our own script averages over energy, so counts and shares are approximate.", "A shell's centre is the mean energy of the middle 80% of its filled states, over all its element's atoms, and its marks are the means around their 10% and 90% points. Its count includes its share of the bonds, so a formally empty shell has one too.", "What a shell has below the lowest energy that is counted, as in the 2s bands of N, O and F, is left out, so its count can be short.", "Energies are from the valence-band top, and states are counted down to −12 eV, or −17 for Rb 4p. A shell may have gaps between its marks, so its centre is a mean and needn't be a level. Weight in a distant band can pull a mark far out, and the centre too.", "The U lowers the filled states of the shell that it acts on and raises the empty ones, so these figures depend on its size.", "The shares of the highest filled and the lowest empty state are means over any states that are degenerate with them. Those within 0.3 eV can differ, since a flatter band nearby can outweigh that state.", "The rest of the states lies in shells that aren't named, such as most elements' outer s, or in no orbital, as between the atoms. Most metals' empty p shells aren't projected on, so their neighbours' counts and shares take in part of that weight.", "These states are calculated without spin–orbit coupling, which would split I 5p and Rb 4p.", "The remaining notes are on the crystal's structure and ground state.", "In our tests on five chlorides and bromides, the gap in r²SCAN with a U was up to 1.5 eV too narrow. We have tested no fluoride, whose gap may be several eV too narrow.", "r²SCAN+U can choose the wrong magnetic order, or give one to a crystal that really has none."], "values": {"filled_shells": {"Rb 4p": {"electrons_per_atom": 6.0, "centre_eV": -9.81, "lower_mark_eV": -9.9, "upper_mark_eV": -9.7}, "Fe 3d": {"electrons_per_atom": 5.5, "centre_eV": -6.17, "lower_mark_eV": -7.5, "upper_mark_eV": -2.4}, "I 5p": {"electrons_per_atom": 4.3, "centre_eV": -1.13, "lower_mark_eV": -5.8, "upper_mark_eV": -0.1}, "F 2p": {"electrons_per_atom": 5.7, "centre_eV": -3.51, "lower_mark_eV": -5.7, "upper_mark_eV": -2.2}}, "shares_within_0.3_eV_of_the_valence_band_top_percent": {"I 5p": 62, "F 2p": 31, "Fe 3d": 6, "the rest": 1}, "shares_within_0.3_eV_of_the_conduction_band_bottom_percent": {"I 5p": 46, "Fe 3d": 33, "F 2p": 11, "the rest": 10}, "shares_of_the_highest_filled_state_percent": {"I 5p": 58, "F 2p": 35, "Fe 3d": 7, "the rest": 1}, "shares_of_the_lowest_empty_state_percent": {"I 5p": 49, "Fe 3d": 33, "F 2p": 9, "the rest": 10}}, "structure": {"cell": {"a": 7.097, "c": 8.258}, "sites": [["Rb", "4d", 0, 0.5, 0.25], ["Fe", "2a", 0, 0, 0], ["I", "2b", 0, 0, 0.5], ["F", "4e", 0, 0, 0.2445], ["F", "8h", 0.1887, 0.1887, 0]], "relaxed_in": "r²SCAN+U (U = 2.5 eV on Fe)", "starting_structure": "a calculated one from the Alexandria database"}, "ground_state": {"method": "r²SCAN+U", "program": "our DFT code", "energy_above_hull_meV_per_atom": 173, "magnetic_order": "antiferromagnetic"}, "notes_on_the_results": {"notes": ["The highest energy at which Rb 4p holds most of the states is −9.65 eV, and the next band begins 1.45 eV above that."]}, "run_times": {"this_property": ["Our DFT code, r²SCAN+U single point with density of states (20 atoms, 75 k-points, 600-point k-mesh for the density of states, spin-polarised): 41 s on 16 vCPUs (AMD EPYC)."]}}